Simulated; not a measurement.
{"formula": "Fe2InI6Cl2", "space_group": "P1", "property": "effective masses", "method": {"name": "r²SCAN+U+rVV10 without spin–orbit coupling or phonons, as the bare bands' conductivity masses, averaged over each edge's carriers at 300 K", "program": "The DFT code and BoltzTraP2 26.3.1"}, "notes": ["A carrier's mass is the harmonic mean over directions.", "The distance to the next band is the least at one k-point, among the states within 0.1 eV of the edge.", "Spin–orbit coupling on its heavy atoms can change the masses markedly.", "The moments are held in their order, which a real crystal may have lost at 300 K. Another order, even of nearly the same energy, can halve or double a heavy mass.", "Values are capped at 50 mₑ. A heavier mass is only rough, and the interpolation's noise can make it far too light.", "These masses can depend strongly on the U, and with the same U two codes differed by a quarter in one of our tests. Real carriers in such a crystal may hop as small polarons, which are left out.", "The remaining notes are on the crystal's structure and ground state.", "In our tests on five chlorides and bromides, the gap in r²SCAN with a U was up to 1.5 eV too narrow.", "With spin–orbit coupling a gap in r²SCAN+U+rVV10 is usually too narrow, so it needn't be nearer the real one than the gap without.", "r²SCAN+U+rVV10 can choose the wrong magnetic order, or give one to a crystal that really has none.", "With a U, an order of the d orbitals can distort a crystal far more than it really does."], "caution": "Some of these results are doubtful; see the notes after them.", "values": {"electron_mass_mₑ": 4.6, "electron_masses_by_direction_mₑ": {"along b": 1.6, "at 3° from the normal to the bc plane": 44, "at 3° from c": "over 50"}, "electron_mass_within_layers_mₑ": 3.1, "electron_density_of_states_mass_mₑ": 5.9, "effective_density_of_conduction_states_at_300_K_per_cm3": 3.6e+20, "distance_to_the_next_conduction_band_of_its_spin_eV": 0.05, "hole_mass_mₑ": 1.5, "hole_masses_by_direction_mₑ": {"at 11° from a": 0.72, "at 11° from the normal to the ac plane": 1.7, "at 2° from the normal to the ab plane": 24}, "hole_mass_within_layers_mₑ": 1.0, "hole_density_of_states_mass_mₑ": 2.0, "effective_density_of_valence_states_at_300_K_per_cm3": 7.2e+19, "distance_to_the_next_valence_band_of_its_spin_eV": 0.31}, "structure": {"cell": {"a": 7.187, "b": 7.205, "c": 9.49, "alpha": 89.3, "beta": 88.64, "gamma": 60.58}, "sites": [["Fe", "1a", 0, 0, 0], ["Fe", "1a", 0.3251, 0.3285, 0.5485], ["In", "1a", 0.6629, 0.6632, 0.2597], ["I", "1a", 0.018, 0.6444, 0.1114], ["I", "1a", 0.337, 0.6712, 0.4704], ["I", "1a", 0.3479, 0.0012, 0.0957], ["I", "1a", 0.6438, 0.3381, 0.103], ["I", "1a", 0.6668, 0.9853, 0.4662], ["I", "1a", 0.98, 0.3341, 0.4674], ["Cl", "1a", 0.3183, 0.3303, 0.7744], ["Cl", "1a", 0.9879, 0.9813, 0.7715]], "relaxed_in": "r²SCAN+U+rVV10 (U = 2.5 eV on Fe)", "starting_structure": "a calculated one from the Alexandria database"}, "ground_state": {"method": "r²SCAN+U+rVV10", "program": "dft", "energy_above_hull_meV_per_atom": 169, "magnetic_order": "antiferromagnetic"}, "notes_on_the_results": {"notes": ["Electrons: 1.60 mₑ along b, 43.5 at 3° from the normal to the bc plane and 310 at 3° from c, with a harmonic mean of 4.62. Within the layers the mass runs from 1.60 mₑ along b to 43.7 normal to the bc plane, with a harmonic mean of 3.09. Their density-of-states mass, with all bands and valleys, is 5.94 mₑ. At the edge's own wavevector, the next band of its spin lies 0.18 eV higher. Among the states within 0.1 eV of the edge, that vertical distance falls to about 0.05 eV.", "The magnetic cell is twice as large as the crystal's primitive cell. That folds the bands, so the next band can be the same one, brought from another wavevector.", "The remaining notes are on the crystal's structure and ground state.", "The crystal's relaxation began in space group P-3 with 11 atoms in the primitive cell, and didn't keep that symmetry.", "The ground state's band edges weren't searched for again with spin–orbit coupling, so its gap with that may be too wide."], "on_the_method": {"known_error": "We have no test on magnets or on bands as narrow as its electrons', whose masses depend strongly on the functional and the U, and whose real carriers often hop as small polarons."}}, "run_times": {"this_property": ["r²SCAN+U+rVV10 single point with band energies, 5 runs (22 atoms, 60 k-points, spin-polarised): from 3.0 min (bands at 37 k-points) to 10 min (bands at 320 k-points) on 16 vCPUs, summing to 30 min.", "BoltzTraP2, band interpolation and Boltzmann transport (22 atoms, 10 bands, 559 irreducible k-points): 4 s on 4 vCPUs (AMD EPYC).", "Together these used 7.9 vCPU-hours."]}}